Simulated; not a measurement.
{"formula": "K3NaSe2", "space_group": "Ibam", "property": "refractive index and optical absorption", "method": {"name": "r²SCAN+rVV10 by independent particles, moved to HSE06's gap, without excitons, local fields, phonons or spin–orbit coupling", "program": "dft", "known_error": "In our tests on 54 crystals with direct gaps over 1.2 eV, it missed the refractive index measured below the gap by 3% on average, while Abbe numbers were about a quarter too high, and absorption near the edge was often only half the measured."}, "notes": ["The onsets share the error of HSE06's gap. In our tests on 150 semiconductors to which it gave 1 to 4 eV, HSE06 missed the measured gap by 0.3 eV on average, and was up to about 1 eV too narrow in ionic ones.", "The remaining notes are on the crystal's structure and ground state.", "The gap in r²SCAN+rVV10 is typically 20 to 30% too narrow, by our tests."], "caution": "Some of these results are doubtful; see the notes after them.", "values": {"refractive_index_at_long_wavelengths": 1.89, "electronic_permittivity": 3.58, "refractive_index_at_589_nm": 1.99, "refractive_index_at_589_nm_by_polarisation": {"along a": 2.0, "along b": 2.0, "along c": 1.98}, "birefringence_at_long_wavelengths": 0.018, "birefringence_at_589_nm": 0.019, "abbe_number": 11, "onset_of_direct_absorption_at_1_per_μm_eV": 3.01, "onset_above_band_gap_eV": 0.05, "onset_of_direct_absorption_at_10_per_μm_eV": 3.8, "direct_absorption_at_589_nm_per_μm": 0, "efficiency_of_an_ideal_solar_cell_0.5_μm_thick_by_direct_absorption_percent": 4.4}, "structure": {"cell": {"a": 7.306, "b": 15.67, "c": 6.704}, "sites": [["K", "4a", 0, 0, 0.25], ["K", "8j", 0.2092, 0.318, 0], ["Na", "4b", 0.5, 0, 0.25], ["Se", "8j", 0.2215, 0.6145, 0]], "relaxed_in": "r²SCAN+rVV10", "starting_structure": "a calculated one from the Alexandria database"}, "ground_state": {"method": "r²SCAN+rVV10", "program": "dft", "energy_above_hull_meV_per_atom": 41, "magnetic_order": "none"}, "notes_on_the_results": {"notes": ["Every transition is moved up by 0.44 eV, which makes the least direct gap 2.96 eV, as in HSE06. That is also its band gap.", "The transition across r²SCAN+rVV10's least direct gap, at Γ, is allowed: its Kane energy 2|p|²/m is 3.95 eV, as a mean over polarisations (6.1 along a, 0.00 along b and 5.7 along c). That is summed over the 3 transitions within about 0.03 eV of the lowest.", "Some polarisation reaches 1 per μm at 2.99 eV, and at 3.17 eV all of them do, a spread of 0.18 eV. By axis, it is first reached at 2.99 eV along a, 3.17 eV along b and 3.00 eV along c.", "Up to 10 eV, the mean ε₂, smoothed by 0.1 eV, has peaks of 6.1 at 5.1 eV and 4.1 at 6.9 eV.", "Sunlight (AM1.5G) offers 2.1 mA/cm² above the band gap of 2.96 eV, of which a film 500 nm thick on a mirror, with no reflection at its front, absorbs 1.8. With only the radiative loss of a perfect absorber with that gap, a film's efficiency would be 4.4%.", "Spin–orbit coupling, which is left out, narrows the band gap by 0.08 eV, and may move the onsets by as much."]}, "run_times": {"this_property": ["HSE06 single point with band energies (12 atoms, 32 k-points, bands at 4 k-points): 29 s on 16 vCPUs (Intel Xeon 6975P-C).", "r²SCAN+rVV10 single point with independent-particle optics (12 atoms, 48 k-points, 135 bands, k·p interpolation between the k-points): 1.7 min on 4 vCPUs (Intel Xeon).", "r²SCAN+rVV10 single point with independent-particle optics (12 atoms, 48 k-points, 1 k-point for the optics, 28 empty bands): 54 s on 4 vCPUs (Intel Xeon).", "Together these used 18 vCPU-minutes."]}}